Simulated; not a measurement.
{"formula": "KCdAcBr6", "space_group": "P-31c", "property": "Bader charges", "method": {"name": "r²SCAN+rVV10, with Bader's analysis of the density", "program": "our DFT code", "known_error": "In our tests on over 100 crystals, our DFT code's and VASP's mean charges of an element differed by 0.01 e in the median, and by about 0.3 e at most, in perchlorates, where our DFT code's match a calculation with all the electrons."}, "notes": ["A Bader charge is not an oxidation state: in a salt it's usually smaller, and in an alloy it also counts how the atoms share the space.", "Our own script averages the atoms' charges, and gives any maximum of the density on a bond between two like atoms of a non-metal or metalloid to those atoms.", "The values leave out spin–orbit coupling.", "The remaining notes are on the crystal's structure and ground state.", "The gap of a halide in r²SCAN+rVV10 is typically 25 to 35% too narrow, by our tests."], "values": {"mean_charges_e": {"K": 0.86, "Cd": 1.1, "Ac": 2.19, "Br": -0.69}, "mean_basin_volumes_Å3": {"K": 22.1, "Cd": 17.0, "Ac": 25.8, "Br": 43.0}}, "structure": {"cell": {"a": 7.495, "c": 13.608}, "sites": [["K", "2b", 0, 0, 0], ["Cd", "2c", "1/3", "2/3", 0.25], ["Ac", "2d", "2/3", "1/3", 0.25], ["Br", "12i", 0.0263, 0.375, 0.1288]], "relaxed_in": "r²SCAN+rVV10", "starting_structure": "a calculated one from the Alexandria database"}, "ground_state": {"method": "r²SCAN+rVV10", "program": "our DFT code", "energy_above_hull_meV_per_atom": 93, "magnetic_order": "none"}, "notes_on_the_results": {"notes": ["The basins leave out 2% of the cell, where the density is under 0.001 electrons per bohr³."]}, "run_times": {"this_property": ["Our DFT code, r²SCAN+rVV10 single point with Bader charges (18 atoms, 75 k-points): 26 s on 16 vCPUs (Intel Xeon)."]}}